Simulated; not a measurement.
{"formula": "C6H4Ag2N8", "space_group": "Pna2_1", "property": "point defect", "of": {"defect": "C vacancy", "site": ["C", "4a", 0.1543, 0.9729, 0.1542]}, "method": {"name": "r²SCAN+rVV10 supercell at one k-point, searched from several starting structures in PBEsol, corrected for its size, and set against HSE06's band edges", "program": "VASP 6.6.1, with our DFT code for the band edges and the permittivity, and pydefect 0.10.1 for the correction"}, "notes": ["The remaining notes are on the crystal's structure and ground state.", "r²SCAN makes azides too stable beside N₂. So an azide can seem stable though the real one would release energy by giving off N₂.", "The gap in r²SCAN+rVV10 is typically 20 to 30% too narrow, by our tests."], "caution": "Some of these results are doubtful; see the notes after them.", "values": {"host_band_gap_eV": 2.84, "stable_charges": [0], "transition_levels": [], "formation_energy_with_fermi_level_at_valence_band_top_eV": {"0": 0.69}, "formation_energy_with_fermi_level_in_mid_gap_eV": 0.69, "growth_for_these_energies": {"chemical_potentials_from_elements_at_0_K_eV": {"C": 0.0}, "in_equilibrium_with": ["the phases into which the crystal would decompose, in its place", "elemental C", "solid C₃H₆N₆"]}}, "structure": {"cell": {"a": 12.65, "b": 3.493, "c": 19.871}, "sites": [["Ag", "4a", 0.1447, 0.1579, 0], ["Ag", "4a", 0.15, 0.7929, 0.3896], ["C", "4a", 0.1386, 0.6438, 0.6753], ["C", "4a", 0.1427, 0.3927, 0.7907], ["C", "4a", 0.1543, 0.9729, 0.1542], ["C", "4a", 0.1883, 0.7113, 0.6145], ["C", "4a", 0.1969, 0.9052, 0.2173], ["C", "4a", 0.1964, 0.4846, 0.7281], ["N", "4a", 0.0079, 0.6694, 0.0359], ["N", "4a", 0.0194, 0.2742, 0.8595], ["N", "4a", 0.0374, 0.3787, 0.7966], ["N", "4a", 0.0693, 0.305, 0.5036], ["N", "4a", 0.1101, 0.2265, 0.8917], ["N", "4a", 0.1491, 0.2803, 0.4725], ["N", "4a", 0.1889, 0.2986, 0.8491], ["N", "4a", 0.2103, 0.1219, 0.1032], ["H", "4a", 0.0558, 0.7122, 0.6817], ["H", "4a", 0.0734, 0.8957, 0.1426], ["H", "4a", 0.1461, 0.8384, 0.573], ["H", "4a", 0.1472, 0.7795, 0.2559]], "relaxed_in": "r²SCAN+rVV10", "starting_structure": "a measured one from the Crystallography Open Database"}, "ground_state": {"method": "r²SCAN+rVV10", "program": "our DFT code", "energy_above_hull_meV_per_atom": 359, "magnetic_order": "none"}, "notes_on_the_results": {"notes": ["Charges from +2 to −2 were calculated, in a supercell of 240 atoms whose images lie 10.5 Å apart. There, at one mean-value k-point, away from Γ, VASP relaxed twelve defect structures with PBEsol, and then, with r²SCAN+rVV10, the best at each charge that the defect held. A relaxation stops, often at its first step in the second functional, once it is predicted to gain under 4 meV more in the first or 8 meV in the second, and that gain is counted. One that runs out of steps may have up to 50 meV left. The size correction (after Kumagai and Oba) uses a static permittivity taken as 4.9 to 6.0 by axis. In our DFT code's perturbation theory with r²SCAN a polar vibration is too near zero in frequency to fix the permittivity, and that vibration is taken as real and very soft. Of three sites it is on the one that is lowest at a charge of 0, by 2.06 and 2.13 eV in PBEsol. Its other charges were started only there, and on another site its levels may differ. Of the six sites that C has, only three were calculated.", "Aligned by the mean electrostatic potential, HSE06's valence-band top lies 0.52 eV below r²SCAN+rVV10's, and its conduction-band bottom 0.43 eV above r²SCAN+rVV10's, whose gap is 1.89 eV with the supercell's settings. Unless it is said below, a deep level stays put while those edges move, so its depth changes by that edge's shift.", "The defect is neutral at every Fermi level, with no level in the gap.", "At a charge of 0, one H atom nearby moves 2.0 Å, into the empty site, and then has 1 C at 1.10 Å, while one other H atom moves 1.5 Å, and 3 atoms have between them formed 1 C–H bond of 1.10 Å and 1 C–N bond of 1.47 Å.", "By these energies the crystal can't form from H₂ and N₂ at 1000 K and 1 bar (−0.71 eV for H and −1.03 eV for N), so, of the growths that its competing phases allow, the one that needs the least of those gases is taken, whether or not it is the best. These energies put the crystal 350 meV per atom above its competing phases of other formulas, so it is taken as level with them, which narrows the chemical potentials' range or fixes them.", "With the Fermi level at the valence-band top, the formation energy is 4.57 eV at a charge of −1 and 7.47 eV at −2. By these runs those charges are never stable, and in a larger cell the defect may not keep them.", "No growth is in equilibrium with so unstable a crystal. Its own atoms' chemical potentials are on average 0.35 eV higher than those that are used, and one element's may be many times that, which would shift the formation energies, but not the levels.", "Only the nearest neighbours are listed, so longer bonds may be left out. HSE06 often makes so wide a gap too narrow, by a few tenths of an eV or, in the widest, by over 2 eV, so levels may lie further from one edge or both than is given, and one just inside the true gap may be missed. The edges' error also passes into the formation energies of charged states, and of those with a shallow or localised carrier.", "The remaining notes are on the crystal's structure and ground state.", "Its volume ends 5% smaller than in the measured structure from which it began."], "on_the_method": {"known_error": "This sort of defect wasn't checked systematically, but donors' levels deeper than 0.1 eV were 0.4 eV from measured ones on average, and anion vacancies' 0.6 eV; formation energies were 0.5 eV off for Schottky and Frenkel pairs, nearly all in halides, and a like calculation of neutral oxygen vacancies was 0.8 eV off."}}, "run_times": {"this_property": ["Our DFT code, r²SCAN single point, 2 runs (80 atoms): 19 s (12 k-points) and 85 s (54 k-points) on 16 vCPUs (Intel Xeon).", "Our DFT code, r²SCAN single point with band energies, 3 runs (80 atoms): from 30 s (12 k-points, bands at 8 k-points) to 48 s (24 k-points, bands at 4 k-points) on 16 vCPUs (Intel Xeon), summing to 2.0 min.", "Our DFT code, HSE06 single point with band energies (80 atoms, 10 k-points, bands at 2 k-points): 6.5 min on 32 vCPUs (Intel Xeon).", "Our DFT code, r²SCAN DFPT Γ-point phonons, permittivity and Born charges with their ground state (80 atoms, 20 k-points, further k-points of its own for the field's response): 26 min on 16 vCPUs (Intel Xeon).", "pydefect, finite-size charge corrections, 11 runs: 3 to 5 s each on 4 vCPUs (AMD EPYC), summing to 43 s.", "Its runs, timed or not, include those on the perfect crystal, and any on an element, but not those behind its hull of competing phases."]}}